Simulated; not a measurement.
{"formula": "SrY2Ir2", "space_group": "I4/mmm", "property": "Mössbauer parameters", "of": {"nucleus": "193Ir"}, "method": {"name": "r²SCAN", "program": "dft", "known_error": "These runs use's own PAW data, which differ from the ground state's."}, "notes": ["Spin–orbit coupling is left out, which can move the gradients at and beside Ir. In our tests it moved some heavy elements' by next to nothing, and Bi's in Bi₂Se₃ by over half."], "structure": {"cell": {"a": 4.666, "c": 11.816}, "sites": [["Sr", "2a", 0, 0, 0], ["Y", "4d", 0, 0.5, 0.25], ["Ir", "4e", 0, 0, 0.392]], "relaxed_in": "r²SCAN", "starting_structure": "a calculated one from the Alexandria database"}, "values": {"sites": {"Ir": {"isomer_shift_mm_per_s": 2.42, "quadrupole_splitting_mm_per_s": -1.89, "Vzz_1e21_V_per_m2": -12.3, "asymmetry": 0, "Vzz_axis": "along c (towards a neighbouring Ir)"}}}, "ground_state": {"method": "r²SCAN", "program": "dft", "energy_above_hull_meV_per_atom": 83, "magnetic_order": "none"}, "notes_on_the_results": {"notes": ["The parameters are for atoms at rest. Velocities are for the γ ray of 73 keV. The splitting has the sign of eQVzz, for the ground level's tabulated quadrupole moment Q of +751 mb (Stone, IAEA, INDC(NDS)-0833, 2021).", "By Löwdin's projections in the DFT code, Ir's d orbitals hold 8.20 electrons, and dxy + dx²−y² − (dxz + dyz)/2 − dz² is +0.16, with z along the axis of Vzz. These counts move charge from anions to cations, so they compare only between sites with like neighbours, and to about 0.03 electron. A positive imbalance makes Vzz more positive, but uneven p orbitals, which aren't counted, often outweigh it.", "The isomer shift is against Ir metal, from the density at the nucleus by a straight line that is fitted to the measured shifts of 7 sites. So few sites make the known error itself unsure, and five of them are complex ions, which we calculated in salts of our own choice."]}, "run_times": {"this_property": ["r²SCAN single point with electric field gradients (5 atoms, 3,087 k-points): 36 s on 4 vCPUs (Intel Xeon).", "r²SCAN single point with electric field gradients on a coarser k-mesh as a check (5 atoms, 1,600 k-points): 20 s on 4 vCPUs (Intel Xeon).", "r²SCAN single point (5 atoms, 864 k-points): 21 s on 4 vCPUs (Intel Xeon).", "Together these used 5.1 vCPU-minutes."]}}